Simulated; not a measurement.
{"formula": "YMg12", "space_group": "I4/mmm", "property": "electric field gradients and quadrupole couplings", "method": {"name": "r²SCAN", "program": "dft", "known_error": "In our tests on 74 crystals, 83 quadrupole couplings of various elements lay typically 10% from the measured ones, and within 25% four times in five, though small ones can be far off."}, "notes": ["The gradients are for atoms at rest. Vzz is the tensor's principal value of largest size. A coupling is the size of eQVzz/h, for the isotope's tabulated quadrupole moment Q (Stone, IAEA, INDC(NDS)-0833, 2021). A site's number counts its element's sites in the structure's order."], "caution": "Some of these results are doubtful; see the notes after them.", "structure": {"cell": {"a": 10.218, "c": 5.869}, "sites": [["Y", "2a", 0, 0, 0], ["Mg", "8f", 0.25, 0.25, 0.25], ["Mg", "8i", 0.3511, 0, 0], ["Mg", "8j", 0.2892, 0.5, 0]], "relaxed_in": "r²SCAN", "starting_structure": "a calculated one from the Alexandria database"}, "values": {"sites": {"Y": {"Vzz_1e21_V_per_m2": null}, "Mg1": {"Vzz_1e21_V_per_m2": -0.55, "asymmetry": 0.72, "Vzz_axis": "at 36° to its shortest bond (to Mg)", "isotope": "25Mg", "quadrupole_coupling_size_MHz": 2.64, "highest_NQR_line_MHz": 0.731}, "Mg2": {"Vzz_1e21_V_per_m2": 0.54, "asymmetry": 0.17, "Vzz_axis": "along c", "isotope": "25Mg", "quadrupole_coupling_size_MHz": 2.58, "highest_NQR_line_MHz": 0.771}, "Mg3": {"Vzz_1e21_V_per_m2": 0.58, "asymmetry": 0.63, "Vzz_axis": "at right angles to c", "isotope": "25Mg", "quadrupole_coupling_size_MHz": 2.79, "highest_NQR_line_MHz": 0.784}}}, "ground_state": {"method": "r²SCAN", "program": "dft", "energy_above_hull_meV_per_atom": 7, "magnetic_order": "none"}, "notes_on_the_results": {"notes": ["In 10²¹ V/m², Vzz comes out as −0.31 (asymmetry 0.00) at Y. That isn't given as a value, since it changes much with the k-points."]}, "run_times": {"this_property": ["r²SCAN single point with electric field gradients (13 atoms, 768 k-points): 8 s on 16 vCPUs (AMD EPYC).", "r²SCAN single point with electric field gradients (13 atoms, 320 k-points): 13 s on 4 vCPUs (AMD EPYC).", "Together these used 3.0 vCPU-minutes."]}}